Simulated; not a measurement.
{"formula": "Ca3Al2Si3O12", "space_group": "Ia-3d", "property": "point defect", "of": {"defect": "Pr on Ca's site"}, "method": {"name": "HSE06 supercell at one k-point, with the atoms held where r²SCAN left them after a search in PBEsol, and corrected for its size, with the 4f electrons of Pr held in the core, as many as Pr³⁺ has", "program": "VASP 6.6.1, with our DFT code for the band gap and the permittivities, and pydefect 0.10.1 for the correction", "known_error": "This sort of defect wasn't checked systematically, but donors' levels deeper than 0.1 eV were 0.3 eV from measured ones on average, and anion vacancies' 0.5 eV; any level at which the 4f shell of Pr gains or loses an electron is missing, and so is any charge that needs one."}, "notes": ["Charges from +1 to −1 were calculated, in a supercell of 80 atoms whose images lie 10.3 Å apart. There, at one mean-value k-point, away from Γ, VASP relaxed ten defect structures with PBEsol, and then, with r²SCAN, the best at each charge that the defect held. A relaxation stops, often at its first step in the second functional, once it is predicted to gain under 4 meV more in the first or 8 meV in the second, and that gain is counted. One that runs out of steps may have up to 50 meV left. The size correction (after Kumagai and Oba) uses a static permittivity of 8.6.", "The 4f electrons of Pr are held in the core, so any band edge, level or trapping that they would bring is left out.", "Only the nearest neighbours are listed, so longer bonds may be left out.", "The remaining notes are on the crystal's structure and ground state.", "The gap in r²SCAN is typically 20 to 30% too narrow, by our tests."], "caution": "Some of these results are doubtful; see the notes after them.", "values": {"host_band_gap_eV": 7.07, "stable_charges": [1, 0, -1], "transition_levels": [{"charges": "+1/0", "above_valence_band_eV": 5.81, "below_conduction_band_eV": 1.26}, {"charges": "0/-1", "above_valence_band_eV": 7.05, "below_conduction_band_eV": 0.01}]}, "structure": {"cell": {"a": 11.846}, "sites": [["Ca", "24c", 0.125, 0, 0.25], ["Al", "16a", 0, 0, 0], ["Si", "24d", 0.375, 0, 0.25], ["O", "96h", 0.0383, 0.0451, 0.6512]], "relaxed_in": "r²SCAN", "starting_structure": "a measured one from the Crystallography Open Database"}, "ground_state": {"method": "r²SCAN", "program": "our DFT code", "energy_above_hull_meV_per_atom": 0, "magnetic_order": "none"}, "notes_on_the_results": {"notes": ["VASP then ran HSE06 on three of the defect's structures and on the perfect cell, with the atoms held. Those are the states that were stable in r²SCAN or might become so, and the hybrid hasn't tested any other charge. The valence-band top is the perfect cell's highest level, moved by r²SCAN's step from its k-point to the true top, and the gap of 7.1 eV is HSE06's by our DFT code.", "As the Fermi level rises through the gap, the defect's charge goes from +1 to 0, then −1. (+1/0) lies 5.81 eV above the valence-band top and 1.26 eV below the conduction-band bottom. (0/−1) lies 7.05 eV above the valence-band top and 0.01 eV below the conduction-band bottom.", "Counting from the valence-band top, the study from r²SCAN's energies, in the same gap, has (+1/0) at 5.80 eV; (0/−1) at 6.98 eV.", "At a charge of +1, it has 8 O at 2.37 to 2.49 Å, where Ca had 8 O at 2.32 to 2.49 Å. At a charge of 0, with one unpaired electron and 72% of the atoms' spin on one Pr, it has 8 O at 2.41 to 2.53 Å, where Ca had 8 O at 2.32 to 2.49 Å. At a charge of −1, it has 8 O at 2.44 to 2.56 Å, where Ca had 8 O at 2.32 to 2.49 Å.", "The level (0/−1) lies so near the conduction-band bottom that the charge −1 may not be stable. HSE06 often makes so wide a gap too narrow, by a few tenths of an eV or, in the widest, by over 2 eV, so levels may lie further from one edge or both than is given, and one just inside the true gap may be missed."]}, "run_times": {"this_property": ["Our DFT code, r²SCAN single point (80 atoms, 3×3×3 k-mesh): 8 s on 16 vCPUs (AMD EPYC).", "Our DFT code, HSE06 single point (80 atoms, 2×2×2 k-mesh): 2.9 min on 16 vCPUs (AMD EPYC).", "Our DFT code, r²SCAN single point with band energies (80 atoms, 3×3×3 k-mesh, bands at 4 k-points): 12 s on 16 vCPUs (AMD EPYC).", "Our DFT code, r²SCAN DFPT Γ-point phonons, permittivity and Born charges with their ground state (80 atoms, 3×3×3 k-mesh, further k-points of its own for the field's response): 9.0 min on 16 vCPUs (Intel Xeon).", "pydefect, finite-size charge corrections, 12 runs: 2 to 3 s each on 4 vCPUs, summing to 27 s.", "Its runs, timed or not, include those on the perfect crystal, and the semilocal search for the defect's structures."]}}